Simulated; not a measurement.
{"material": "amorphous SnTiO₄ on 4H-SiC", "family": "amorphous insulators on GaN and silicon carbide", "design": {"channel": "4H-SiC", "host": "Ti", "guest": "Sn", "share": 0.5, "nitrogen": 0}, "what": "one periodic stack of amorphous SnTiO₄ and 4H-SiC(0001), with two interfaces", "formula": "Sn17Ti17C120H24O80Si120", "method": "Quenched from the melt with the learned potential PET-MAD, and partly relaxed in r²SCAN with the channel's inner planes held. The barriers use this stack's line-up, HSE06 edges for the channel, and dielectric-dependent PBE0 edges for the vibrating glass. The channel is two mirrored halves, whose backs are capped with hydrogen and face each other across a gap.", "check_against_measurements": {"summary": "Barriers for holes were compared with 18 photoemission values from three groups, mostly of simple oxides on GaN. A change of insulator within one group's values was 0.63 eV off, against 1.03 eV for predicting no change, but among the metal oxides alone it was hardly better than predicting no change. Barriers for electrons failed the same check (1.6 eV off, no better than no change), and oxynitrides, the interface's own dipole and the other properties are unchecked.", "properties": {"barrier for holes": {"bar": "missed, with an error in a change of 0.63 eV, where 0.5 was allowed and predicting no change gives 1.03", "least_change_taken_as_resolved": "0.65 eV"}}, "failed": {"barrier for electrons": "an error in a change of 1.63 eV, against a bar of 0.50 and 1.60 for predicting no change"}}, "known_limit": "Against 12 measured cases on GaN and SiC, ten of this method's conduction edges were within about 0.8 eV, as often high as low. MgO's was about 3 eV too low, and that of an oxide of Al and Ti 1.5 eV too high. So a change in the barrier for electrons between insulators was no better than predicting none.", "caveats": ["By our own rule, a cell is partly crystallised if its cations' strongest Bragg peak is over half a perfect crystal's. Glassy ones have 0.15 to 0.4 of it, and some lie between.", "The hybrid's gaps of these glasses can miss those of real films by about 2 eV either way. Silica's is 9.9 eV against a measured 8.9 (Afanas'ev and Stesmans, 2000), and MgO's barriers on GaN are 2.3 eV for holes and 0.1 for electrons, against a measured 1.2 and 2.8 (Supardan and colleagues, 2019)."], "quench_ps": 13.8, "partly_crystallised": false, "strongest_bragg_peak_of_the_cations": 0.404, "barriers_ev": {"electrons": 0.108, "holes": 1.235}, "r2scan_gap_at_one_k_point_ev": 0.001, "largest_force_left_ev_angstrom": 0.097, "structure_from_learned_potential": {"lattice_angstrom": [[9.228, 5.328, 0.0], [-9.228, 5.328, 0.0], [0.0, 0.0, 45.845]], "sites_fractional": [["Si", 0.0005, 0.5031, 0.5978], ["Si", 0.1649, 0.8376, 0.5999], ["Si", 0.0018, 0.0061, 0.5996], ["Si", 0.165, 0.3364, 0.5979], ["Si", 0.3321, 0.6675, 0.5953], ["Si", 0.3317, 0.1658, 0.5989], ["Si", 0.5047, 0.4993, 0.5994], ["Si", 0.6639, 0.8306, 0.5988], ["Si", 0.5023, 0.0006, 0.5984], ["Si", 0.6675, 0.3334, 0.5976], ["Si", 0.8378, 0.6707, 0.5977], ["Si", 0.8338, 0.1679, 0.5983], ["C", 0.1657, 0.6708, 0.5838], ["C", 0.3342, 0.0001, 0.5849], ["C", 0.1676, 0.1704, 0.5842], ["C", 0.3359, 0.5004, 0.5844], ["C", 0.5002, 0.8341, 0.5834], ["C", 0.4994, 0.3318, 0.5844], ["C", 0.6681, 0.667, 0.5844], ["C", 0.8323, 0.9996, 0.585], ["C", 0.6673, 0.1667, 0.584], ["C", 0.8339, 0.5013, 0.5838], ["C", 0.0022, 0.8395, 0.5842], ["C", 0.9988, 0.3352, 0.5836], ["Si", 0.166, 0.6679, 0.543], ["Si", 0.3332, 0.9997, 0.5436], ["Si", 0.1667, 0.1672, 0.5434], ["Si", 0.3341, 0.4995, 0.5432], ["Si", 0.5003, 0.8338, 0.5428], ["Si", 0.4995, 0.3329, 0.5434], ["Si", 0.6668, 0.6667, 0.5434], ["Si", 0.8333, 0.9996, 0.5437], ["Si", 0.6667, 0.1665, 0.5431], ["Si", 0.8334, 0.5001, 0.543], ["Si", 0.0006, 0.8349, 0.5434], ["Si", 0.9995, 0.3335, 0.543], ["C", 0.1667, 0.5, 0.5292], ["C", 0.3333, 0.8333, 0.5292], ["C", 0.1667, 1.0, 0.5292], ["C", 0.3333, 0.3333, 0.5292], ["C", 0.5, 0.6667, 0.5292], ["C", 0.5, 0.1667, 0.5292], ["C", 0.6667, 0.5, 0.5292], ["C", 0.8333, 0.8333, 0.5292], ["C", 0.6667, 1.0, 0.5292], ["C", 0.8333, 0.3333, 0.5292], ["C", 0.0, 0.6667, 0.5292], ["C", 0.0, 0.1667, 0.5292], ["Si", 0.1667, 0.5, 0.4879], ["Si", 0.3333, 0.8333, 0.4879], ["Si", 0.1667, 1.0, 0.4879], ["Si", 0.3333, 0.3333, 0.4879], ["Si", 0.5, 0.6667, 0.4879], ["Si", 0.5, 0.1667, 0.4879], ["Si", 0.6667, 0.5, 0.4879], ["Si", 0.8333, 0.8333, 0.4879], ["Si", 0.6667, 1.0, 0.4879], ["Si", 0.8333, 0.3333, 0.4879], ["Si", 0.0, 0.6667, 0.4879], ["Si", 0.0, 0.1667, 0.4879], ["C", 0.1667, 0.6667, 0.4742], ["C", 0.3333, 0.0, 0.4742], ["C", 0.1667, 0.1667, 0.4742], ["C", 0.3333, 0.5, 0.4742], ["C", 0.5, 0.8333, 0.4742], ["C", 0.5, 0.3333, 0.4742], ["C", 0.6667, 0.6667, 0.4742], ["C", 0.8333, 0.0, 0.4742], ["C", 0.6667, 0.1667, 0.4742], ["C", 0.8333, 0.5, 0.4742], ["C", 0.0, 0.8333, 0.4742], ["C", 0.0, 0.3333, 0.4742], ["Si", 0.1667, 0.6667, 0.433], ["Si", 0.3333, 0.0, 0.433], ["Si", 0.1667, 0.1667, 0.433], ["Si", 0.3333, 0.5, 0.433], ["Si", 0.5, 0.8333, 0.433], ["Si", 0.5, 0.3333, 0.433], ["Si", 0.6667, 0.6667, 0.433], ["Si", 0.8333, 0.0, 0.433], ["Si", 0.6667, 0.1667, 0.433], ["Si", 0.8333, 0.5, 0.433], ["Si", 0.0, 0.8333, 0.433], ["Si", 0.0, 0.3333, 0.433], ["C", 1.0, 0.5, 0.4194], ["C", 0.1667, 0.8333, 0.4194], ["C", 0.0, 0.0, 0.4194], ["C", 0.1667, 0.3333, 0.4194], ["C", 0.3333, 0.6667, 0.4194], ["C", 0.3333, 0.1667, 0.4194], ["C", 0.5, 0.5, 0.4194], ["C", 0.6667, 0.8333, 0.4194], ["C", 0.5, 1.0, 0.4194], ["C", 0.6667, 0.3333, 0.4194], ["C", 0.8333, 0.6667, 0.4194], ["C", 0.8333, 0.1667, 0.4194], ["Si", 1.0, 0.5, 0.3781], ["Si", 0.1667, 0.8333, 0.3781], ["Si", 0.0, 0.0, 0.3781], ["Si", 0.1667, 0.3333, 0.3781], ["Si", 0.3333, 0.6667, 0.3781], ["Si", 0.3333, 0.1667, 0.3781], ["Si", 0.5, 0.5, 0.3781], ["Si", 0.6667, 0.8333, 0.3781], ["Si", 0.5, 1.0, 0.3781], ["Si", 0.6667, 0.3333, 0.3781], ["Si", 0.8333, 0.6667, 0.3781], ["Si", 0.8333, 0.1667, 0.3781], ["C", 0.1667, 0.6667, 0.3643], ["C", 0.3333, 0.0, 0.3643], ["C", 0.1667, 0.1667, 0.3643], ["C", 0.3333, 0.5, 0.3643], ["C", 0.5, 0.8333, 0.3643], ["C", 0.5, 0.3333, 0.3643], ["C", 0.6667, 0.6667, 0.3643], ["C", 0.8333, 0.0, 0.3643], ["C", 0.6667, 0.1667, 0.3643], ["C", 0.8333, 0.5, 0.3643], ["C", 0.0, 0.8333, 0.3643], ["C", 0.0, 0.3333, 0.3643], ["H", 0.1667, 0.6667, 0.341], ["H", 0.3333, 0.0, 0.341], ["H", 0.1667, 0.1667, 0.341], ["H", 0.3333, 0.5, 0.341], ["H", 0.5, 0.8333, 0.341], ["H", 0.5, 0.3333, 0.341], ["H", 0.6667, 0.6667, 0.341], ["H", 0.8333, 0.0, 0.341], ["H", 0.6667, 0.1667, 0.341], ["H", 0.8333, 0.5, 0.341], ["H", 0.0, 0.8333, 0.341], ["H", 0.0, 0.3333, 0.341], ["Si", 0.9933, 0.4983, 0.999], ["Si", 0.1633, 0.8384, 0.9988], ["Si", 0.9952, 0.9989, 0.9993], ["Si", 0.1652, 0.3381, 0.9993], ["Si", 0.3331, 0.6678, 0.9995], ["Si", 0.3332, 0.1688, 0.9982], ["Si", 0.4962, 0.5007, 0.999], ["Si", 0.6654, 0.839, 0.0001], ["Si", 0.4944, 0.0009, 0.9992], ["Si", 0.6649, 0.3364, 0.9982], ["Si", 0.833, 0.6682, 0.9996], ["Si", 0.8348, 0.1695, 0.9999], ["C", 0.1637, 0.6683, 0.0117], ["C", 0.3307, 0.0019, 0.0136], ["C", 0.1647, 0.1685, 0.012], ["C", 0.3312, 0.5018, 0.014], ["C", 0.497, 0.8357, 0.0137], ["C", 0.4984, 0.3346, 0.0131], ["C", 0.6654, 0.6694, 0.0126], ["C", 0.8326, 0.0026, 0.0143], ["C", 0.6644, 0.1675, 0.0122], ["C", 0.8305, 0.5011, 0.0138], ["C", 0.9978, 0.8347, 0.014], ["C", 0.999, 0.3362, 0.014], ["Si", 0.166, 0.6669, 0.0539], ["Si", 0.3329, 0.0004, 0.0545], ["Si", 0.1665, 0.167, 0.054], ["Si", 0.3329, 0.5002, 0.0548], ["Si", 0.4994, 0.8338, 0.0547], ["Si", 0.4998, 0.3334, 0.0542], ["Si", 0.6665, 0.667, 0.0542], ["Si", 0.8334, 0.0005, 0.0549], ["Si", 0.6661, 0.1668, 0.0541], ["Si", 0.8327, 0.5, 0.0546], ["Si", 0.9997, 0.8336, 0.0547], ["Si", 0.0, 0.334, 0.0548], ["C", 0.1667, 0.5, 0.0685], ["C", 0.3333, 0.8333, 0.0685], ["C", 0.1667, 1.0, 0.0685], ["C", 0.3333, 0.3333, 0.0685], ["C", 0.5, 0.6667, 0.0685], ["C", 0.5, 0.1667, 0.0685], ["C", 0.6667, 0.5, 0.0685], ["C", 0.8333, 0.8333, 0.0685], ["C", 0.6667, 1.0, 0.0685], ["C", 0.8333, 0.3333, 0.0685], ["C", 0.0, 0.6667, 0.0685], ["C", 0.0, 0.1667, 0.0685], ["Si", 0.1667, 0.5, 0.1098], ["Si", 0.3333, 0.8333, 0.1098], ["Si", 0.1667, 1.0, 0.1098], ["Si", 0.3333, 0.3333, 0.1098], ["Si", 0.5, 0.6667, 0.1098], ["Si", 0.5, 0.1667, 0.1098], ["Si", 0.6667, 0.5, 0.1098], ["Si", 0.8333, 0.8333, 0.1098], ["Si", 0.6667, 1.0, 0.1098], ["Si", 0.8333, 0.3333, 0.1098], ["Si", 0.0, 0.6667, 0.1098], ["Si", 0.0, 0.1667, 0.1098], ["C", 0.1667, 0.6667, 0.1236], ["C", 0.3333, 0.0, 0.1236], ["C", 0.1667, 0.1667, 0.1236], ["C", 0.3333, 0.5, 0.1236], ["C", 0.5, 0.8333, 0.1236], ["C", 0.5, 0.3333, 0.1236], ["C", 0.6667, 0.6667, 0.1236], ["C", 0.8333, 0.0, 0.1236], ["C", 0.6667, 0.1667, 0.1236], ["C", 0.8333, 0.5, 0.1236], ["C", 0.0, 0.8333, 0.1236], ["C", 0.0, 0.3333, 0.1236], ["Si", 0.1667, 0.6667, 0.1648], ["Si", 0.3333, 0.0, 0.1648], ["Si", 0.1667, 0.1667, 0.1648], ["Si", 0.3333, 0.5, 0.1648], ["Si", 0.5, 0.8333, 0.1648], ["Si", 0.5, 0.3333, 0.1648], ["Si", 0.6667, 0.6667, 0.1648], ["Si", 0.8333, 0.0, 0.1648], ["Si", 0.6667, 0.1667, 0.1648], ["Si", 0.8333, 0.5, 0.1648], ["Si", 0.0, 0.8333, 0.1648], ["Si", 0.0, 0.3333, 0.1648], ["C", 1.0, 0.5, 0.1784], ["C", 0.1667, 0.8333, 0.1784], ["C", 0.0, 0.0, 0.1784], ["C", 0.1667, 0.3333, 0.1784], ["C", 0.3333, 0.6667, 0.1784], ["C", 0.3333, 0.1667, 0.1784], ["C", 0.5, 0.5, 0.1784], ["C", 0.6667, 0.8333, 0.1784], ["C", 0.5, 1.0, 0.1784], ["C", 0.6667, 0.3333, 0.1784], ["C", 0.8333, 0.6667, 0.1784], ["C", 0.8333, 0.1667, 0.1784], ["Si", 1.0, 0.5, 0.2197], ["Si", 0.1667, 0.8333, 0.2197], ["Si", 0.0, 0.0, 0.2197], ["Si", 0.1667, 0.3333, 0.2197], ["Si", 0.3333, 0.6667, 0.2197], ["Si", 0.3333, 0.1667, 0.2197], ["Si", 0.5, 0.5, 0.2197], ["Si", 0.6667, 0.8333, 0.2197], ["Si", 0.5, 1.0, 0.2197], ["Si", 0.6667, 0.3333, 0.2197], ["Si", 0.8333, 0.6667, 0.2197], ["Si", 0.8333, 0.1667, 0.2197], ["C", 0.1667, 0.6667, 0.2334], ["C", 0.3333, 0.0, 0.2334], ["C", 0.1667, 0.1667, 0.2334], ["C", 0.3333, 0.5, 0.2334], ["C", 0.5, 0.8333, 0.2334], ["C", 0.5, 0.3333, 0.2334], ["C", 0.6667, 0.6667, 0.2334], ["C", 0.8333, 0.0, 0.2334], ["C", 0.6667, 0.1667, 0.2334], ["C", 0.8333, 0.5, 0.2334], ["C", 0.0, 0.8333, 0.2334], ["C", 0.0, 0.3333, 0.2334], ["H", 0.1667, 0.6667, 0.2568], ["H", 0.3333, 0.0, 0.2568], ["H", 0.1667, 0.1667, 0.2568], ["H", 0.3333, 0.5, 0.2568], ["H", 0.5, 0.8333, 0.2568], ["H", 0.5, 0.3333, 0.2568], ["H", 0.6667, 0.6667, 0.2568], ["H", 0.8333, 0.0, 0.2568], ["H", 0.6667, 0.1667, 0.2568], ["H", 0.8333, 0.5, 0.2568], ["H", 0.0, 0.8333, 0.2568], ["H", 0.0, 0.3333, 0.2568], ["Sn", 0.2739, 0.0509, 0.8601], ["O", 0.017, 0.0305, 0.6347], ["O", 0.5618, 0.2839, 0.7922], ["O", 0.1542, 0.8467, 0.6355], ["O", 0.0944, 0.3731, 0.8133], ["Sn", 0.8403, 0.8661, 0.7828], ["Ti", 0.6696, 0.7353, 0.8879], ["O", 0.9707, 0.4777, 0.9636], ["O", 0.4045, 0.133, 0.8968], ["O", 0.7598, 0.9513, 0.7537], ["O", 0.9771, 0.1798, 0.9177], ["O", 0.6884, 0.6434, 0.7762], ["Ti", 0.5911, 0.2646, 0.8342], ["O", 0.8287, 0.8523, 0.9179], ["O", 0.4055, 0.8018, 0.8187], ["O", 0.1167, 0.1237, 0.6837], ["Ti", 0.694, 0.4711, 0.7728], ["O", 0.2422, 0.886, 0.7858], ["O", 0.6809, 0.3589, 0.8705], ["O", 0.0349, 0.8453, 0.6872], ["O", 0.5507, 0.0905, 0.7431], ["O", 0.1285, 0.3864, 0.6837], ["O", 0.6701, 0.3257, 0.6328], ["O", 0.4846, 0.4981, 0.9643], ["O", 0.6718, 0.5281, 0.9126], ["Sn", 0.6009, 0.4117, 0.664], ["O", 0.6142, 0.0461, 0.7942], ["O", 0.1412, 0.8231, 0.8616], ["O", 0.1646, 0.3578, 0.9636], ["O", 0.4353, 0.3282, 0.6899], ["O", 0.0715, 0.5991, 0.6841], ["Sn", 0.3415, 0.496, 0.9356], ["Ti", 0.1409, 0.9233, 0.7249], ["Ti", 0.7058, 0.1396, 0.6679], ["O", 0.2595, 0.6079, 0.8662], ["Sn", 0.5956, 0.9395, 0.8336], ["O", 0.8376, 0.1693, 0.6337], ["Ti", 0.8332, 0.3151, 0.8686], ["O", 0.3262, 0.8428, 0.9147], ["O", 0.3365, 0.6685, 0.6844], ["Sn", 0.1527, 0.6691, 0.8919], ["O", 0.516, 0.9951, 0.6339], ["Sn", 0.1855, 0.5894, 0.722], ["O", 0.5433, 0.5663, 0.8655], ["O", 0.3382, 0.1665, 0.9629], ["Sn", 0.3166, 0.0166, 0.9345], ["O", 0.848, 0.669, 0.964], ["O", 0.1394, 0.114, 0.847], ["Sn", 0.9209, 0.6744, 0.8457], ["Sn", 0.5863, 0.6061, 0.8221], ["Sn", 0.2652, 0.5938, 0.8241], ["O", 0.4727, 0.9898, 0.9629], ["Sn", 0.4756, 0.2052, 0.7172], ["O", 0.9332, 0.0623, 0.8038], ["Ti", 0.0709, 0.7439, 0.7785], ["O", 0.9276, 0.2169, 0.8595], ["O", 0.2997, 0.0232, 0.6929], ["O", 0.7875, 0.5575, 0.682], ["O", 0.6829, 0.8211, 0.8141], ["O", 0.676, 0.0038, 0.9187], ["Sn", 0.4866, 0.8141, 0.658], ["O", 0.9615, 0.7797, 0.8068], ["Ti", 0.7177, 0.0894, 0.7599], ["O", 0.1582, 0.504, 0.9188], ["Ti", 0.8318, 0.0197, 0.936], ["O", 0.8766, 0.2675, 0.765], ["Ti", 0.0245, 0.2001, 0.6648], ["O", 0.3485, 0.671, 0.9638], ["O", 0.3181, 0.1491, 0.6341], ["O", 0.4346, 0.2811, 0.8498], ["O", 0.9993, 0.8743, 0.7539], ["O", 0.8899, 0.5302, 0.7709], ["Ti", 0.9574, 0.6718, 0.6659], ["O", 0.8536, 0.6737, 0.6323], ["O", 0.857, 0.1766, 0.9646], ["O", 0.1571, 0.8575, 0.9634], ["O", 0.9738, 0.9799, 0.9639], ["O", 0.6143, 0.3893, 0.7396], ["O", 0.129, 0.9662, 0.9137], ["O", 0.82, 0.7604, 0.8636], ["O", 0.4128, 0.0676, 0.8269], ["O", 0.151, 0.3482, 0.633], ["O", 0.6311, 0.8564, 0.8695], ["Ti", 0.9822, 0.8398, 0.9348], ["O", 0.6509, 0.133, 0.8526], ["Sn", 0.4966, 0.8427, 0.9368], ["O", 0.3884, 0.5189, 0.8081], ["O", 0.6657, 0.8655, 0.9651], ["Ti", 0.0353, 0.1877, 0.8317], ["O", 0.0148, 0.5186, 0.6331], ["O", 0.4982, 0.6797, 0.9159], ["O", 0.5165, 0.4934, 0.6344], ["O", 0.3326, 0.3522, 0.9083], ["O", 0.9879, 0.6738, 0.9164], ["Sn", 0.428, 0.0681, 0.7816], ["Ti", 0.9473, 0.4042, 0.7941], ["O", 0.6327, 0.2426, 0.686], ["Ti", 0.1845, 0.0205, 0.6624], ["O", 0.6452, 0.8173, 0.6339], ["Sn", 0.8114, 0.4956, 0.936], ["O", 0.6687, 0.3427, 0.9631], ["O", 0.6026, 0.9667, 0.6856], ["O", 0.3068, 0.0933, 0.7462], ["O", 0.7128, 0.515, 0.8228], ["O", 0.8698, 0.173, 0.6866], ["O", 0.8621, 0.3582, 0.9113], ["O", 0.8187, 0.3477, 0.8226], ["Sn", 0.5071, 0.377, 0.889], ["O", 0.1124, 0.608, 0.7984], ["Ti", 0.1673, 0.5293, 0.6595], ["Ti", 0.9999, 0.3387, 0.9355], ["O", 0.326, 0.6655, 0.631], ["O", 0.9716, 0.5333, 0.8633], ["O", 0.1518, 0.7681, 0.7353]]}, "structure_after_r2scan": {"lattice_angstrom": [[9.228, 5.328, 0.0], [-9.228, 5.328, 0.0], [0.0, 0.0, 45.845]], "sites_fractional": [["Si", 0.9999, 0.502, 0.5977], ["Si", 0.1654, 0.8362, 0.5998], ["Si", 0.0019, 0.0044, 0.5998], ["Si", 0.1659, 0.3351, 0.5981], ["Si", 0.3315, 0.6664, 0.5952], ["Si", 0.3329, 0.1647, 0.5991], ["Si", 0.5057, 0.4985, 0.6], ["Si", 0.6643, 0.8288, 0.5991], ["Si", 0.5035, 0.9987, 0.5991], ["Si", 0.6676, 0.3325, 0.5975], ["Si", 0.838, 0.6694, 0.5981], ["Si", 0.8341, 0.1672, 0.5988], ["C", 0.1646, 0.6687, 0.5837], ["C", 0.3348, 0.9983, 0.5853], ["C", 0.1674, 0.1684, 0.5846], ["C", 0.3359, 0.499, 0.5848], ["C", 0.4999, 0.832, 0.5836], ["C", 0.4987, 0.3303, 0.5845], ["C", 0.6679, 0.665, 0.5846], ["C", 0.8315, 0.9978, 0.5853], ["C", 0.6669, 0.1647, 0.5843], ["C", 0.833, 0.4996, 0.5838], ["C", 0.0013, 0.8375, 0.5844], ["C", 0.9987, 0.3335, 0.584], ["Si", 0.1662, 0.6679, 0.5429], ["Si", 0.3339, 0.9998, 0.5437], ["Si", 0.1672, 0.1672, 0.5435], ["Si", 0.3346, 0.4995, 0.5433], ["Si", 0.5007, 0.8339, 0.5429], ["Si", 0.4997, 0.3331, 0.5434], ["Si", 0.6672, 0.6667, 0.5435], ["Si", 0.8335, 0.9996, 0.5438], ["Si", 0.667, 0.1665, 0.5433], ["Si", 0.8337, 0.5003, 0.543], ["Si", 0.0008, 0.8349, 0.5435], ["Si", 0.9997, 0.3335, 0.5431], ["C", 0.1667, 0.5, 0.5292], ["C", 0.3333, 0.8333, 0.5292], ["C", 0.1667, 1.0, 0.5292], ["C", 0.3333, 0.3333, 0.5292], ["C", 0.5, 0.6667, 0.5292], ["C", 0.5, 0.1667, 0.5292], ["C", 0.6667, 0.5, 0.5292], ["C", 0.8333, 0.8333, 0.5292], ["C", 0.6667, 1.0, 0.5292], ["C", 0.8333, 0.3333, 0.5292], ["C", 0.0, 0.6667, 0.5292], ["C", 0.0, 0.1667, 0.5292], ["Si", 0.1667, 0.5, 0.4879], ["Si", 0.3333, 0.8333, 0.4879], ["Si", 0.1667, 1.0, 0.4879], ["Si", 0.3333, 0.3333, 0.4879], ["Si", 0.5, 0.6667, 0.4879], ["Si", 0.5, 0.1667, 0.4879], ["Si", 0.6667, 0.5, 0.4879], ["Si", 0.8333, 0.8333, 0.4879], ["Si", 0.6667, 1.0, 0.4879], ["Si", 0.8333, 0.3333, 0.4879], ["Si", 0.0, 0.6667, 0.4879], ["Si", 0.0, 0.1667, 0.4879], ["C", 0.1667, 0.6667, 0.4742], ["C", 0.3333, 0.0, 0.4742], ["C", 0.1667, 0.1667, 0.4742], ["C", 0.3333, 0.5, 0.4742], ["C", 0.5, 0.8333, 0.4742], ["C", 0.5, 0.3333, 0.4742], ["C", 0.6667, 0.6667, 0.4742], ["C", 0.8333, 0.0, 0.4742], ["C", 0.6667, 0.1667, 0.4742], ["C", 0.8333, 0.5, 0.4742], ["C", 0.0, 0.8333, 0.4742], ["C", 0.0, 0.3333, 0.4742], ["Si", 0.1667, 0.6667, 0.433], ["Si", 0.3333, 0.0, 0.433], ["Si", 0.1667, 0.1667, 0.433], ["Si", 0.3333, 0.5, 0.433], ["Si", 0.5, 0.8333, 0.433], ["Si", 0.5, 0.3333, 0.433], ["Si", 0.6667, 0.6667, 0.433], ["Si", 0.8333, 0.0, 0.433], ["Si", 0.6667, 0.1667, 0.433], ["Si", 0.8333, 0.5, 0.433], ["Si", 0.0, 0.8333, 0.433], ["Si", 0.0, 0.3333, 0.433], ["C", 1.0, 0.5, 0.4194], ["C", 0.1667, 0.8333, 0.4194], ["C", 0.0, 0.0, 0.4194], ["C", 0.1667, 0.3333, 0.4194], ["C", 0.3333, 0.6667, 0.4194], ["C", 0.3333, 0.1667, 0.4194], ["C", 0.5, 0.5, 0.4194], ["C", 0.6667, 0.8333, 0.4194], ["C", 0.5, 1.0, 0.4194], ["C", 0.6667, 0.3333, 0.4194], ["C", 0.8333, 0.6667, 0.4194], ["C", 0.8333, 0.1667, 0.4194], ["Si", 1.0, 0.5, 0.3781], ["Si", 0.1667, 0.8333, 0.3781], ["Si", 0.0, 0.0, 0.3781], ["Si", 0.1667, 0.3333, 0.3781], ["Si", 0.3333, 0.6667, 0.3781], ["Si", 0.3333, 0.1667, 0.3781], ["Si", 0.5, 0.5, 0.3781], ["Si", 0.6667, 0.8333, 0.3781], ["Si", 0.5, 1.0, 0.3781], ["Si", 0.6667, 0.3333, 0.3781], ["Si", 0.8333, 0.6667, 0.3781], ["Si", 0.8333, 0.1667, 0.3781], ["C", 0.1667, 0.6667, 0.3643], ["C", 0.3333, 0.0, 0.3643], ["C", 0.1667, 0.1667, 0.3643], ["C", 0.3333, 0.5, 0.3643], ["C", 0.5, 0.8333, 0.3643], ["C", 0.5, 0.3333, 0.3643], ["C", 0.6667, 0.6667, 0.3643], ["C", 0.8333, 0.0, 0.3643], ["C", 0.6667, 0.1667, 0.3643], ["C", 0.8333, 0.5, 0.3643], ["C", 0.0, 0.8333, 0.3643], ["C", 0.0, 0.3333, 0.3643], ["H", 0.1667, 0.6667, 0.341], ["H", 0.3333, 0.0, 0.341], ["H", 0.1667, 0.1667, 0.341], ["H", 0.3333, 0.5, 0.341], ["H", 0.5, 0.8333, 0.341], ["H", 0.5, 0.3333, 0.341], ["H", 0.6667, 0.6667, 0.341], ["H", 0.8333, 0.0, 0.341], ["H", 0.6667, 0.1667, 0.341], ["H", 0.8333, 0.5, 0.341], ["H", 0.0, 0.8333, 0.341], ["H", 0.0, 0.3333, 0.341], ["Si", 0.9961, 0.4967, 0.9991], ["Si", 0.1654, 0.8366, 0.999], ["Si", 0.9968, 0.9966, 0.9993], ["Si", 0.1681, 0.3367, 0.9994], ["Si", 0.3362, 0.6669, 0.9993], ["Si", 0.3353, 0.1669, 0.9982], ["Si", 0.4987, 0.4995, 0.9991], ["Si", 0.6675, 0.8375, 0.0001], ["Si", 0.4965, 0.9991, 0.9991], ["Si", 0.6674, 0.3352, 0.9983], ["Si", 0.8353, 0.6662, 0.9996], ["Si", 0.8376, 0.168, 0.9999], ["C", 0.1655, 0.6661, 0.0117], ["C", 0.3322, 0.9997, 0.0137], ["C", 0.1658, 0.1661, 0.012], ["C", 0.3327, 0.5, 0.0142], ["C", 0.4985, 0.8339, 0.0138], ["C", 0.4994, 0.3323, 0.0132], ["C", 0.6668, 0.6673, 0.0126], ["C", 0.8337, 0.0005, 0.0144], ["C", 0.6658, 0.1653, 0.0122], ["C", 0.8319, 0.4988, 0.0139], ["C", 0.9988, 0.8323, 0.0141], ["C", 0.0008, 0.3341, 0.0141], ["Si", 0.1667, 0.6669, 0.0539], ["Si", 0.3335, 0.0004, 0.0545], ["Si", 0.167, 0.1669, 0.0539], ["Si", 0.3336, 0.5003, 0.0547], ["Si", 0.5, 0.8339, 0.0547], ["Si", 0.5004, 0.3335, 0.0542], ["Si", 0.6672, 0.6671, 0.0542], ["Si", 0.834, 0.0005, 0.0549], ["Si", 0.6667, 0.1667, 0.054], ["Si", 0.8333, 0.5001, 0.0546], ["Si", 0.0001, 0.8335, 0.0547], ["Si", 0.0007, 0.334, 0.0548], ["C", 0.1667, 0.5, 0.0685], ["C", 0.3333, 0.8333, 0.0685], ["C", 0.1667, 1.0, 0.0685], ["C", 0.3333, 0.3333, 0.0685], ["C", 0.5, 0.6667, 0.0685], ["C", 0.5, 0.1667, 0.0685], ["C", 0.6667, 0.5, 0.0685], ["C", 0.8333, 0.8333, 0.0685], ["C", 0.6667, 1.0, 0.0685], ["C", 0.8333, 0.3333, 0.0685], ["C", 0.0, 0.6667, 0.0685], ["C", 0.0, 0.1667, 0.0685], ["Si", 0.1667, 0.5, 0.1098], ["Si", 0.3333, 0.8333, 0.1098], ["Si", 0.1667, 1.0, 0.1098], ["Si", 0.3333, 0.3333, 0.1098], ["Si", 0.5, 0.6667, 0.1098], ["Si", 0.5, 0.1667, 0.1098], ["Si", 0.6667, 0.5, 0.1098], ["Si", 0.8333, 0.8333, 0.1098], ["Si", 0.6667, 1.0, 0.1098], ["Si", 0.8333, 0.3333, 0.1098], ["Si", 0.0, 0.6667, 0.1098], ["Si", 0.0, 0.1667, 0.1098], ["C", 0.1667, 0.6667, 0.1236], ["C", 0.3333, 0.0, 0.1236], ["C", 0.1667, 0.1667, 0.1236], ["C", 0.3333, 0.5, 0.1236], ["C", 0.5, 0.8333, 0.1236], ["C", 0.5, 0.3333, 0.1236], ["C", 0.6667, 0.6667, 0.1236], ["C", 0.8333, 0.0, 0.1236], ["C", 0.6667, 0.1667, 0.1236], ["C", 0.8333, 0.5, 0.1236], ["C", 0.0, 0.8333, 0.1236], ["C", 0.0, 0.3333, 0.1236], ["Si", 0.1667, 0.6667, 0.1648], ["Si", 0.3333, 0.0, 0.1648], ["Si", 0.1667, 0.1667, 0.1648], ["Si", 0.3333, 0.5, 0.1648], ["Si", 0.5, 0.8333, 0.1648], ["Si", 0.5, 0.3333, 0.1648], ["Si", 0.6667, 0.6667, 0.1648], ["Si", 0.8333, 0.0, 0.1648], ["Si", 0.6667, 0.1667, 0.1648], ["Si", 0.8333, 0.5, 0.1648], ["Si", 0.0, 0.8333, 0.1648], ["Si", 0.0, 0.3333, 0.1648], ["C", 1.0, 0.5, 0.1784], ["C", 0.1667, 0.8333, 0.1784], ["C", 0.0, 0.0, 0.1784], ["C", 0.1667, 0.3333, 0.1784], ["C", 0.3333, 0.6667, 0.1784], ["C", 0.3333, 0.1667, 0.1784], ["C", 0.5, 0.5, 0.1784], ["C", 0.6667, 0.8333, 0.1784], ["C", 0.5, 1.0, 0.1784], ["C", 0.6667, 0.3333, 0.1784], ["C", 0.8333, 0.6667, 0.1784], ["C", 0.8333, 0.1667, 0.1784], ["Si", 1.0, 0.5, 0.2197], ["Si", 0.1667, 0.8333, 0.2197], ["Si", 0.0, 0.0, 0.2197], ["Si", 0.1667, 0.3333, 0.2197], ["Si", 0.3333, 0.6667, 0.2197], ["Si", 0.3333, 0.1667, 0.2197], ["Si", 0.5, 0.5, 0.2197], ["Si", 0.6667, 0.8333, 0.2197], ["Si", 0.5, 1.0, 0.2197], ["Si", 0.6667, 0.3333, 0.2197], ["Si", 0.8333, 0.6667, 0.2197], ["Si", 0.8333, 0.1667, 0.2197], ["C", 0.1667, 0.6667, 0.2334], ["C", 0.3333, 0.0, 0.2334], ["C", 0.1667, 0.1667, 0.2334], ["C", 0.3333, 0.5, 0.2334], ["C", 0.5, 0.8333, 0.2334], ["C", 0.5, 0.3333, 0.2334], ["C", 0.6667, 0.6667, 0.2334], ["C", 0.8333, 0.0, 0.2334], ["C", 0.6667, 0.1667, 0.2334], ["C", 0.8333, 0.5, 0.2334], ["C", 0.0, 0.8333, 0.2334], ["C", 0.0, 0.3333, 0.2334], ["H", 0.1667, 0.6667, 0.2568], ["H", 0.3333, 0.0, 0.2568], ["H", 0.1667, 0.1667, 0.2568], ["H", 0.3333, 0.5, 0.2568], ["H", 0.5, 0.8333, 0.2568], ["H", 0.5, 0.3333, 0.2568], ["H", 0.6667, 0.6667, 0.2568], ["H", 0.8333, 0.0, 0.2568], ["H", 0.6667, 0.1667, 0.2568], ["H", 0.8333, 0.5, 0.2568], ["H", 0.0, 0.8333, 0.2568], ["H", 0.0, 0.3333, 0.2568], ["Sn", 0.2865, 0.0403, 0.8597], ["O", 0.0154, 0.0249, 0.6352], ["O", 0.5779, 0.2715, 0.7921], ["O", 0.1544, 0.8426, 0.6356], ["O", 0.106, 0.3601, 0.8149], ["Sn", 0.8576, 0.8532, 0.7829], ["Ti", 0.6837, 0.725, 0.8878], ["O", 0.9743, 0.473, 0.9638], ["O", 0.4116, 0.1234, 0.8972], ["O", 0.7741, 0.9351, 0.7542], ["O", 0.9856, 0.1739, 0.9186], ["O", 0.701, 0.6284, 0.7765], ["Ti", 0.602, 0.2507, 0.8338], ["O", 0.8325, 0.846, 0.9186], ["O", 0.4197, 0.788, 0.8222], ["O", 0.1271, 0.1227, 0.6836], ["Ti", 0.7087, 0.4571, 0.7724], ["O", 0.2621, 0.8682, 0.7856], ["O", 0.688, 0.3447, 0.8705], ["O", 0.0429, 0.8384, 0.6876], ["O", 0.5674, 0.079, 0.7428], ["O", 0.1032, 0.3714, 0.6847], ["O", 0.6684, 0.3227, 0.6325], ["O", 0.4868, 0.4934, 0.9645], ["O", 0.677, 0.5183, 0.9127], ["Sn", 0.6103, 0.4127, 0.6635], ["O", 0.625, 0.0267, 0.7936], ["O", 0.1541, 0.8152, 0.8622], ["O", 0.1698, 0.3553, 0.9638], ["O", 0.4525, 0.3246, 0.6909], ["O", 0.0899, 0.6054, 0.683], ["Sn", 0.348, 0.491, 0.9348], ["Ti", 0.1524, 0.9075, 0.7241], ["Ti", 0.7013, 0.1142, 0.6682], ["O", 0.2664, 0.5937, 0.8672], ["Sn", 0.6155, 0.9285, 0.8334], ["O", 0.8387, 0.1677, 0.6344], ["Ti", 0.8428, 0.3058, 0.8687], ["O", 0.3303, 0.8351, 0.9152], ["O", 0.3401, 0.6315, 0.6833], ["Sn", 0.1614, 0.6622, 0.892], ["O", 0.5182, 0.9874, 0.6348], ["Sn", 0.1891, 0.56, 0.7198], ["O", 0.5547, 0.5579, 0.8648], ["O", 0.3412, 0.1612, 0.9631], ["Sn", 0.3219, 0.011, 0.9348], ["O", 0.8523, 0.6638, 0.9641], ["O", 0.1487, 0.1039, 0.8494], ["Sn", 0.9317, 0.6612, 0.8445], ["Sn", 0.5975, 0.5918, 0.821], ["Sn", 0.277, 0.5795, 0.825], ["O", 0.4747, 0.984, 0.963], ["Sn", 0.4884, 0.1919, 0.7163], ["O", 0.9462, 0.0476, 0.8051], ["Ti", 0.0891, 0.7311, 0.7775], ["O", 0.9339, 0.2028, 0.8605], ["O", 0.3079, 0.0167, 0.6924], ["O", 0.7995, 0.5483, 0.6821], ["O", 0.7009, 0.8075, 0.8147], ["O", 0.6806, 0.0022, 0.9193], ["Sn", 0.4822, 0.7968, 0.6582], ["O", 0.9788, 0.7702, 0.8066], ["Ti", 0.7313, 0.0739, 0.7593], ["O", 0.1648, 0.4987, 0.9193], ["Ti", 0.8363, 0.0135, 0.936], ["O", 0.8879, 0.25, 0.7664], ["Ti", 0.0207, 0.184, 0.6648], ["O", 0.3552, 0.6687, 0.9638], ["O", 0.3207, 0.1478, 0.6345], ["O", 0.4441, 0.2682, 0.8497], ["O", 0.0168, 0.8614, 0.7549], ["O", 0.9049, 0.5162, 0.7715], ["Ti", 0.9667, 0.6668, 0.6648], ["O", 0.8525, 0.6696, 0.6329], ["O", 0.8623, 0.1726, 0.9648], ["O", 0.1603, 0.8543, 0.9637], ["O", 0.9737, 0.9733, 0.9642], ["O", 0.6288, 0.374, 0.7395], ["O", 0.1347, 0.9622, 0.9145], ["O", 0.8379, 0.7456, 0.866], ["O", 0.4216, 0.0581, 0.8258], ["O", 0.1524, 0.3448, 0.6336], ["O", 0.6535, 0.8536, 0.8701], ["Ti", 0.9873, 0.8323, 0.9348], ["O", 0.6595, 0.1202, 0.8521], ["Sn", 0.5022, 0.8369, 0.9363], ["O", 0.3989, 0.506, 0.808], ["O", 0.6688, 0.8622, 0.9652], ["Ti", 0.0436, 0.1737, 0.8331], ["O", 0.012, 0.5155, 0.6333], ["O", 0.5071, 0.6746, 0.9158], ["O", 0.5179, 0.4917, 0.6352], ["O", 0.3428, 0.3458, 0.9084], ["O", 0.9964, 0.6681, 0.9173], ["Sn", 0.4435, 0.055, 0.7805], ["Ti", 0.9611, 0.391, 0.7947], ["O", 0.6458, 0.2297, 0.6859], ["Ti", 0.1901, 0.0164, 0.6622], ["O", 0.6453, 0.8125, 0.6343], ["Sn", 0.818, 0.4895, 0.936], ["O", 0.6727, 0.3399, 0.9632], ["O", 0.5859, 0.9443, 0.6871], ["O", 0.3233, 0.0796, 0.7461], ["O", 0.7261, 0.5038, 0.8234], ["O", 0.8606, 0.1282, 0.6869], ["O", 0.8674, 0.3504, 0.9119], ["O", 0.8333, 0.3378, 0.8235], ["Sn", 0.515, 0.369, 0.8882], ["O", 0.1239, 0.5947, 0.8], ["Ti", 0.1626, 0.5137, 0.6579], ["Ti", 0.0053, 0.3324, 0.936], ["O", 0.3204, 0.6641, 0.6309], ["O", 0.9803, 0.5243, 0.8646], ["O", 0.1623, 0.7533, 0.7353]]}, "definitions": "The barrier for holes is the channel's valence edge less the insulator's, and that for electrons is the insulator's conduction edge less the channel's. By our own rule, the glass's valence edge passes over one filled level for every 20 anions, which in oxides usually puts it 0.2 to 0.7 eV under the highest, and with nitrogen can put it further. Its conduction edge passes over up to as many empty levels that are spread over fewer than ten atoms.", "run_times": ["r²SCAN and HSE06 on the channel's crystal (8 atoms): 8 s on 16 vCPUs (Intel Xeon).", "melt, quench and vibrations of the glass with PET-MAD, 6 runs (108 atoms): 1,410 to 3,450 s each on 4 vCPUs (AMD EPYC).", "r²SCAN relaxation of the glass in the DFT code, 6 runs (108 atoms): 297 to 1,171 s each on 16 vCPUs (Intel Xeon).", "levels of the glass in the DFT code, once with HSE06 and twice with dielectric-dependent PBE0, 6 runs (108 atoms): 498 to 1,029 s each on 16 vCPUs (Intel Xeon).", "melt and quench of the insulator on the channel with PET-MAD, 10 runs (282 atoms): 1,013 to 1,596 s each on 16 vCPUs (AMD EPYC, Intel Xeon).", "r²SCAN relaxation of the stack in the DFT code, 10 runs (378 atoms): 293 to 810 s each on 16 vCPUs (Intel Xeon)."]}